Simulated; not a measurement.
{"formula": "Be", "space_group": "P6_3/mmc", "property": "relaxed structure and ground state", "method": {"name": "revPBE+D3", "program": "dft", "in_general": "The crystal is relaxed with density functional theory in a plane-wave PAW code, using revPBE+D3, with spin. That is revPBE, a GGA functional, with the D3(BJ) correction for dispersion forces. DFT starts from a learned potential's guess (PET-MAD or PET-OMat) where that lies near the starting structure, and from the starting structure too where the guess goes far. A few collinear magnetic orders are tried wherever a moment survives, and the relaxation keeps the starting symmetry unless such an order lowers it. All this is at 0 K, for perfectly ordered crystals, without zero-point energy, spin–orbit coupling or a Hubbard U."}, "structure": {"cell": {"a": 2.182, "c": 3.447}, "sites": [["Be", "2c", "1/3", "2/3", 0.25]], "relaxed_in": "revPBE+D3", "starting_structure": "a measured one from the Crystallography Open Database", "before_relaxation": {"space_group": "P6_3/mmc", "cell": {"a": 2.285, "c": 3.584}, "sites": [["Be", "2c", "1/3", "2/3", 0.25]]}}, "values": {"volume_Å3_per_atom": 7.1, "density_g_per_cm3": 2.11, "formation_energy_eV_per_atom": 0.0, "band_gap_eV": 0.0, "magnetic_order": "none"}, "measured": ["Measured at an unlisted temperature: a = 2.285 Å and c = 3.584 Å (Acta Crystallographica, Section B 40, 169, 1984; COD 9017314). The relaxed volume is 12.3% smaller."], "notes_on_the_results": {"notes": ["Relaxed Be: space group P6_3/mmc, 2 atoms in the primitive cell, 7.10 Å³ per atom, 2.11 g/cm³", "Neighbours: Be has 12 Be (6 at 2.13 and 6 at 2.18 Å) [anticuboctahedron].", "Formation energy: 0.000 eV per atom, from hcp Be (space group P6_3/mmc).", "Magnetism: no moments survive from a start with parallel spins.", "Band gap (revPBE+D3): none, so it is a metal. The density of states at the Fermi level, averaged over about 0.1 eV, is 0.06 per eV per atom."]}, "run_times": {"this_calculation": ["revPBE+D3 single point (2 atoms, 700 k-points, spin-polarised): 1 s on 4 vCPUs (Intel Xeon).", "revPBE+D3 relaxation, 2 runs (2 atoms): 6 s (6,776 k-points, 6 steps) and 12 s (17,100 k-points, 5 steps) on 4 vCPUs (Intel Xeon).", "revPBE+D3 single point with band energies (2 atoms, 3,888 k-points, bands at 924 k-points): 3 s on 4 vCPUs (Intel Xeon).", "s-dftd3, D3 dispersion energies at several volumes (2 atoms): 1 s on 4 vCPUs (Intel Xeon).", "Together these used 92 vCPU-seconds."]}}